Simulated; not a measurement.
{"formula": "Cu3Au4", "space_group": "C2/m", "property": "plasma frequency and Fermi velocity", "method": {"name": "r²SCAN", "program": "The DFT code and BoltzTraP2 26.3.1", "known_error": "In our tests on 28 metals, its plasma frequencies missed the measured ones by 13% in the median and were mostly too high, most of all in the magnets Fe and FeSn, at 1.7 and 2.6 times the measured."}, "notes": ["BoltzTraP2 interpolated the bands from 4202 irreducible k-points. The sums over the Fermi surface are at 300 K, without spin–orbit coupling. The plasma frequency is Drude's, unscreened. All electrons are taken to have one mean free path λ, which isn't calculated. Correlations that make electrons heavier are left out."], "caution": "The crystal's structure or ground state is in some doubt; see the notes after the results.", "structure": {"cell": {"a": 7.116, "b": 4.721, "c": 7.305, "beta": 118.73}, "sites": [["Cu", "2a", 0, 0, 0], ["Cu", "4i", 0.1422, 0, 0.435], ["Au", "4i", 0.2771, 0, 0.8571], ["Au", "4i", 0.434, 0, 0.2951]], "relaxed_in": "r²SCAN", "starting_structure": "a calculated one from the Alexandria database"}, "values": {"plasma_frequency_eV": 8.04, "rms_fermi_velocity_1e5_m_per_s": 11.7, "resistivity_times_mean_free_path_1e-16_ohm_m2": 9.07, "lowest_plasma_frequency_eV": 7.77, "highest_plasma_frequency_eV": 8.19, "resistivity_times_mean_free_path_along_best_axis_1e-16_ohm_m2": 8.69, "resistivity_times_mean_free_path_along_worst_axis_1e-16_ohm_m2": 9.77}, "ground_state": {"method": "r²SCAN", "program": "dft", "energy_above_hull_meV_per_atom": 78, "magnetic_order": "none"}, "notes_on_the_results": {"notes": ["The plasma frequency is 8.19 eV at 4° from the normal to the ab plane, 8.17 along b and 7.77 at 4° from a, with a root mean square of 8.04. On their own k-mesh, these sums have 0.28 states per eV and atom at the Fermi level.", "The resistivity times λ is 8.69 × 10⁻¹⁶ Ω m² at 11° from the normal to the ab plane, 8.81 along b and 9.77 at 11° from a, with a harmonic mean of 9.07.", "The remaining notes are on the crystal's structure and ground state.", "Another structure of this formula, one from Alexandria in space group I4/mmm, lies 55 meV per atom below the crystal."]}, "run_times": {"this_property": ["r²SCAN single point with band energies, 11 runs (7 atoms, 486 k-points): from 12 s (bands at 712 k-points) to 31 s (bands at 1,051 k-points) on 16 vCPUs (Intel Xeon), summing to 3.7 min.", "BoltzTraP2, band interpolation and Boltzmann transport, 3 runs (7 atoms, 5 bands): from 14 s (202 irreducible k-points) to 21 s (1,423 irreducible k-points) on 4 vCPUs (AMD EPYC), summing to 55 s.", "BoltzTraP2, band interpolation and Boltzmann transport (7 atoms, 5 bands, 4,202 irreducible k-points): 43 s on 32 vCPUs (AMD EPYC).", "Together these used 86 vCPU-minutes."]}}